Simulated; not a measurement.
{"formula": "Ca2MgNpO6", "space_group": "P2_1/c", "property": "electric field gradients and quadrupole couplings", "method": {"name": "r²SCAN+U (U = 1 eV on Np)", "program": "dft", "known_error": "In our tests on 74 crystals, none a known magnet or with a U, 83 quadrupole couplings lay typically 10% from the measured ones, but small ones can be far off, and in four salts with nearly degenerate d orbitals Fe's Mössbauer splittings were mostly 1.6 to 3 times too large."}, "notes": ["The gradients are for atoms at rest. Vzz is the tensor's principal value of largest size. A coupling is the size of eQVzz/h, for the isotope's tabulated quadrupole moment Q (Stone, IAEA, INDC(NDS)-0833, 2021). A site's number counts its element's sites in the structure's order.", "Spin–orbit coupling is left out, which can move the gradients at and beside Np. In our tests it moved some heavy elements' by next to nothing, and Bi's in Bi₂Se₃ by over half.", "The gradients are those of the magnetic state, whose order, uneven filling of the orbitals or slight distortion can give a site a gradient or an asymmetry that the structure's symmetry forbids. Where it makes a site's atoms differ, the largest is given. An NQR line leaves out the hyperfine field of that order, which would split it.", "The remaining notes are on the crystal's structure and ground state.", "The ground state's moments on neptunium are the spins alone, without the orbital moments that spin–orbit coupling brings. The real moments on neptunium, and their order, may be quite different, or they may vanish.", "With spin–orbit coupling a gap in r²SCAN+U is usually too narrow, so it needn't be nearer the real one than the gap without.", "r²SCAN+U can choose the wrong magnetic order, or give one to a crystal that really has none."], "caution": "Some of these results are doubtful; see the notes after them.", "structure": {"cell": {"a": 5.551, "b": 5.73, "c": 9.65, "beta": 124.46}, "sites": [["Ca", "4e", 0.2312, 0.0543, 0.747], ["Mg", "2a", 0, 0, 0], ["Np", "2d", 0.5, 0, 0.5], ["O", "4e", 0.1485, 0.1981, 0.4473], ["O", "4e", 0.2436, 0.7055, 0.4404], ["O", "4e", 0.36, 0.0409, 0.2527]], "relaxed_in": "r²SCAN+U (U = 1 eV on Np)", "starting_structure": "a calculated one from the Alexandria database"}, "values": {"sites": {"Ca": {"Vzz_1e21_V_per_m2": -2.43, "asymmetry": 0.51, "isotope": "43Ca", "quadrupole_coupling_size_MHz": 2.4, "highest_NQR_line_MHz": 0.501}, "Mg": {"Vzz_1e21_V_per_m2": 0.28, "asymmetry": 0.4, "Vzz_axis": "at 63° to its shortest bond (to O)", "isotope": "25Mg", "quadrupole_coupling_size_MHz": 1.33, "highest_NQR_line_MHz": 0.387}, "Np": {"Vzz_1e21_V_per_m2": null}, "O1": {"Vzz_1e21_V_per_m2": 2.04, "asymmetry": 0.84, "isotope": "17O", "quadrupole_coupling_size_MHz": 1.27, "highest_NQR_line_MHz": 0.344}, "O2": {"Vzz_1e21_V_per_m2": 2.15, "asymmetry": 0.78, "isotope": "17O", "quadrupole_coupling_size_MHz": 1.33, "highest_NQR_line_MHz": 0.364}, "O3": {"Vzz_1e21_V_per_m2": 2.32, "asymmetry": 0.14, "isotope": "17O", "quadrupole_coupling_size_MHz": 1.43, "highest_NQR_line_MHz": 0.428}}}, "ground_state": {"method": "r²SCAN+U", "program": "dft", "energy_above_hull_meV_per_atom": 12, "magnetic_order": "ferromagnetic", "kind_of_order_is_decided_in_this_method": false}, "notes_on_the_results": {"notes": ["In 10²¹ V/m², Vzz comes out as +11.5 (asymmetry 0.18) at Np. That isn't given as a value, since the f shell may be partly filled, and this calculation can't be relied on for which of its orbitals are filled.", "Where the asymmetry is near 1, Vzz's sign and axis say little.", "The remaining notes are on the crystal's structure and ground state.", "The magnetic order is undecided, since the lowest states are too close to rank with confidence.", "The electrons with a U may settle in several states, and this is the lowest that a search found in this cell."]}, "run_times": {"this_property": ["r²SCAN+U single point with electric field gradients (20 atoms, 160 k-points, spin-polarised): 37 s on 16 vCPUs (Intel Xeon)."]}}